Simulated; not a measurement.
{"formula": "ZrCoP", "space_group": "P6_3/mmc", "property": "relaxed structure and formation energy", "method": {"name": "r²SCAN", "program": "dft", "known_error": "On compounds other than oxides and halides in our tests, it missed measured formation enthalpies by 0.06 eV per atom and volumes by 1.6% on average. Its competing phases and elements may have used any of our builds. Put on one zero, their energies agreed within 0.13 meV per atom in nine of ten, but about one magnetic run in fifty ended in another state."}, "notes": ["A learned potential took the relaxation's first steps, and DFT finished it. No distortion of lower symmetry was looked for, except any that an order of spins or orbitals brings, so the crystal may be unstable against one.", "The hull is built from a list of measured and predicted phases of these elements, in the same method. Most of those were relaxed by a learned potential and then loosely by DFT, which in a few left the potential's cell as it was.", "In our tests the cohesive energies of 22 transition metals missed by 0.4 eV per atom on average, and a compound carries its elements' errors in proportion.", "The states at the Fermi level are averaged over about 0.1 eV.", "The formation energy is relative to ω-Zr (lower in r²SCAN than its usual form), ferromagnetic fcc Co (lower in r²SCAN than its usual form) and black P (measured enthalpies usually start from red P or else from white P, which lies higher).", "r²SCAN puts the magnetic metals Cr, Fe and Co too low in energy beside many of their compounds, so one that has been made can seem unstable, most of all where that element is among its competing phases. In our tests, the formation energies of CoSb, Co₂P, Zr₂Co, HfCo₂, FeGe, FeSi and Cr₃Si lay about 0.1 to 0.2 eV per atom above measured ones, but those of Pt's alloys with Cr or Fe (CrPt₃, FePt, FePt₃ and Fe₃Pt) lay about as far below."], "structure": {"cell": {"a": 3.719, "c": 7.322}, "sites": [["Zr", "2a", 0, 0, 0], ["Co", "2c", "1/3", "2/3", 0.25], ["P", "2d", "1/3", "2/3", 0.75]], "relaxed_in": "r²SCAN", "before_relaxation": {"source": "a calculated one from the Open Quantum Materials Database", "space_group": "P6_3/mmc", "cell": {"a": 3.741, "c": 7.287}, "sites": [["Zr", "2a", 0, 0, 0], ["Co", "2c", "1/3", "2/3", 0.25], ["P", "2d", "1/3", "2/3", 0.75]]}}, "values": {"formation_energy_eV_per_atom": -1.086, "energy_above_hull_meV_per_atom": 55, "cohesive_energy_eV_per_atom": 5.69, "band_gap_eV": 0.0, "states_at_fermi_level_per_eV_per_atom": 0.62, "unenhanced_sommerfeld_coefficient_mJ_per_K2_per_mol_of_atoms": 1.46, "density_g_per_cm3": 6.86, "volume_Å3_per_atom": 14.62, "magnetic_order": "none", "list_of_orders": [{"order": "parallel spins (0.2 μB on Co)", "energy_meV_per_magnetic_atom": -3.2}, {"order": "no moments", "energy_meV_per_magnetic_atom": 0}], "dimensions_of_bonding": 3, "is_polar": false, "nearest_neighbours_Å": {"Co–P": 2.15, "Zr–Co": 2.82}, "neighbours": {"Zr": "6 Co at 2.82 Å and 6 P at 2.82 Å [ZrP₆ octahedron, angles 82 to 98°]", "Co": "3 P at 2.15 Å and 6 Zr at 2.82 Å [CoP₃ trigonal plane]", "P": "3 Co at 2.15 Å and 6 Zr at 2.82 Å"}, "shortest_distances_of_other_pairs_Å": {"Zr–Zr": 3.66, "Co–Co": 3.72}, "lowest_mixture_of_other_formulas": [{"formula": "Zr2CoP2", "space_group": "P6_3/mmc", "share_of_atoms": 0.636, "formation_energy_eV_per_atom": -1.284, "structure_is_by_analogy": true}, {"formula": "Zr2Co4P3", "space_group": "P-62m", "share_of_atoms": 0.237, "formation_energy_eV_per_atom": -0.986, "structure_is_from": "the Materials Project"}, {"formula": "Zr6Co23", "space_group": "Fm-3m", "share_of_atoms": 0.127, "formation_energy_eV_per_atom": -0.195, "structure_is_from": "the Materials Project"}], "energy_above_that_mixture_meV_per_atom": -11}, "notes_on_the_results": {"notes": ["Through its 6 P, Zr shares faces with 2 Zr, edges with 6 Zr and 6 Co, and corners with 12 Zr (Zr–P–Zr 135°) and 6 Co. Through its 3 P, Co shares edges with 6 Zr, and corners with 6 Zr and 6 Co (Co–P–Co 120°).", "The crystal lies 55 meV per atom above another structure of this formula, one from the Materials Project in space group Pnma. That structure has a formation energy of −1.141 eV per atom and 13.8 Å³ per atom, and is listed with 12 atoms in its primitive cell. On its own mesh of k-points, that structure's gap is zero in r²SCAN. The Materials Project or the COD lists a sample in that space group.", "This is the lowest state found from nine collinear starts. The list's distances and energies, per Co, are from rougher runs with fewer k-points, on the structure relaxed from parallel spins. The differences below zero are too small for those runs to tell, and the lowest had no final run."]}, "run_times": {"relaxation_and_ground_state": ["The learned potential PET-OMat, first guess at the structure, which DFT may not use (6 atoms): 7 s on 4 vCPUs (Intel Xeon).", "r²SCAN single point, 12 runs: from 8 s (6 atoms, 500 k-points, light settings) to 2.4 min (12 atoms, 300 k-points, spin-polarised, light settings) on 4 vCPUs (Intel Xeon), summing to 5.5 min.", "r²SCAN single point, 4 runs (spin-polarised, light settings): from 15 s (12 atoms, 300 k-points) to 70 s (24 atoms, 216 k-points) on 16 vCPUs (Intel Xeon), summing to 2.2 min.", "r²SCAN relaxation, 2 runs (6 atoms): 10 s (1,183 k-points, 4 steps) and 13 s (500 k-points, 5 steps) on 4 vCPUs (Intel Xeon).", "r²SCAN single point with band energies (6 atoms, 726 k-points, bands at 196 k-points): 19 s on 4 vCPUs (Intel Xeon).", "Together these used 61 vCPU-minutes."]}}